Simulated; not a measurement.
{"film": "amorphous In–Ga–Zn oxide (In:Ga:Zn = 1:3:2)", "defect": "one added H", "method": "Plane-wave PAW DFT in VASP 6.6.1, with the potentials In_d, Ga_d_GW, Zn, O and H, at 450 eV, in a periodic amorphous cell of about 72 metal atoms, made self-consistent at the one k-point (¼, ¼, ¼). Each run begins with a rough one in PBEsol, which in a charged cell gives a BRMIX warning, as it starts from neutral atoms. Every run is a single point at a structure that r²SCAN relaxed in our DFT code, in a cell that a learned potential had quenched. A defect's structure is a minimum from a search about one site. It needn't be the lowest there, nor its charge the stable one. The cell has one defect for about 100 O, and a uniform background cancels any charge. Its O are matched to the perfect film's by the least movement, which also names any vacant site, and a distance from the defect is from the nearest of that site and its H. r²SCAN and LAK are meta-GGAs, and HSE06 is a screened hybrid. A shift is a core electron's binding energy, as XPS sees it, less its element's mean in the perfect cell. An initial-state shift has no hole, and is that of the depth of r²SCAN's 1s level, for the metals too. A shift with the hole comes from the cost in total energy of taking an electron from one atom's O 1s, In 3d, Ga 2p or Zn 2p shell and out of the cell, while the valence electrons relax, without spin, and the atoms and the other core electrons are held. That cost less the 1s level's depth is set against its mean over eight O, or two atoms of that metal, drawn at random from the perfect cell, and the difference is added to the initial-state shift. A defect's cell is aligned with the perfect one on the levels of the half of the atoms that lie furthest from the defect. The atoms described are any hydroxyl's O, the nearest metal to any H on metal and, where electrons are trapped, the nearby metal or pair of metals whose spheres gain most s electrons in r²SCAN. Beside an H, those must also match the metals that hold the electrons in our DFT code. If that leaves no O or no metal, the most changed one is added, which is that within 4 Å whose 1s level the defect moves most, up or down. In, Ga and Zn count as bonded to O within 2.65, 2.35 and 2.5 Å, and to H within 2.45, 2.2 and 2.25, and H to O within 1.3.", "film's_making": "The film is modelled by 8 cubic, periodic and stoichiometric cells of 168 atoms, with no surface and no hydrogen of their own. A learned potential cooled each from a melt, at 10 K/ps from 1,900 to 700 K, at no pressure. r²SCAN relaxed the cells to zero pressure, though a cube keeps a shear stress of about 1 GPa, and aged them: it put a vacancy (neutral, and +2) or a proton at each O, or a hydride beside each metal atom, relaxed, undid that and relaxed again, and kept any form that was over 0.04 eV lower with no O–O or metal–metal bond. A wider search can still find lower ones. A sputtered or ALD film isn't made so, and its structure may differ.", "known_errors": "An initial-state shift can have the wrong sign beside a defect: in our first 450 or so defects, r²SCAN's hole added 0.4 to 1.0 eV at a hydroxyl, and took 0.3 to 1.0 eV from a metal with trapped electrons, 0.2 ± 0.1 from a hydride's metal and 0.1 ± 0.2 from an O beside a vacancy. Beside a charged defect that was alone, with no free carriers, the shifts would be roughly 0.2 eV higher for each positive charge and lower for each negative one, which can be 100% of them, and that isn't added. The few drawn atoms leave the zero of the shifts with a hole unsure by about 0.04 eV, or 8% of a shift of 0.5 eV. In five defects' cells, a cutoff of 600 eV or four k-points moved r²SCAN's shifts by at most 0.01 eV, or 2% of their mean size. Between gases, such shifts were within about 5% of those of PySCF with all electrons, though each metal had only two or three gases. No larger cell was tried, and no second code has repeated a film.", "lab_check": "Against hydroxyls' measured O 1s shifts in eight crystalline hydroxides and oxyhydroxides, r²SCAN's were 14% (0.16 eV) off on average, mostly too small, which passes our bar of 25%. LAK's and HSE06's were 12% off. In amorphous InGaZnO₄, ZnGa₂O₄ and ZnAl₂O₄, seven separations of O 1s from a metal's line, less the same in that metal's own oxide, were 92% (0.23 eV) off in r²SCAN, which misses that bar, though the sources themselves scatter by 0.1 to 0.3 eV. The shifts of metal–metal bonds in GaSe and InSe had the right sign and were 33% too small, but are too few for a test. No shift at a vacancy or a hydride was checked.", "series": "XPS shifts: added H atoms in amorphous In–Ga–Zn oxide (In:Ga:Zn = 1:3:2)", "cell": {"name": "cell 3, site 142", "atoms_with_no_defect": "In12 Ga36 Zn24 O96", "side_Å": 12.78, "film's_density_g/cm³": 5.48}, "charge": "−1", "hydrogen_is": "a hydroxyl", "atoms_within_4_Å_of_the_defect_or_described_below,_by_their_numbers_in_this_cell,_xyz_in_Å": "H 168: 0.00 0.00 0.00; O 83: 0.85 0.18 -0.46; O 125: -1.54 0.20 1.08; Zn 71: 1.12 2.12 -0.88; Ga 31: 0.96 -0.59 -2.33; Ga 34: -0.99 1.90 1.68; O 153: -1.46 2.61 0.05; O 115: -0.36 -1.87 -2.32; O 161: -0.65 -2.35 1.87; O 104: 0.59 1.64 2.55; In 11: -3.07 1.20 -0.22; In 6: -1.04 -3.07 -0.66; Ga 22: -1.93 -0.91 2.55; O 142: -2.61 0.30 -2.07; In 8: 1.53 -2.39 1.77; Ga 36: 3.36 -0.14 -0.44; O 110: 1.03 -3.23 -0.17; In 9: -0.96 0.95 -3.25; O 88: 2.65 -1.43 -1.84; O 93: 2.98 1.45 -1.34; O 75: 3.29 -1.39 0.93; O 86: 1.89 3.27 0.64; Ga 40: 2.32 2.25 2.26; O 150: -3.02 -2.48 -0.83", "about_this_form": ["Its H is bonded as at charge +1, and metals nearby trap the two further electrons. Except in Ga-rich films with no In, such forms nearly always lie over their site's form at +1 in HSE06, even with the Fermi level at the conduction edge."], "atoms": [{"line": "O 1s of atom 83", "is": "a hydroxyl's O", "neighbours_(and_how_many_O_each_metal_has)": "Zn at 2.01 Å (4 O), Ga at 2.03 Å (4 O); H at 0.984 Å", "from_the_defect_Å": 0.98, "in_the_perfect_film": "Ga at 1.86 Å (4 O), Zn at 1.92 Å (4 O), In at 2.07 Å (5 O)", "moved_from_there_Å": 1.55, "initial-state_shift_in_r²SCAN_eV": 0.59, "of_which_the_change_from_the_perfect_film_eV": 0.64, "shift_with_the_hole_eV": {"r²SCAN": 0.94, "LAK": 1.03, "HSE06": 0.92}}, {"line": "In 3d of atom 9", "is": "a metal with a share of the trapped electrons", "neighbours": "O at 2.13, 2.17 and 2.17 Å; nearest metal Ga at 2.63 Å", "from_the_defect_Å": 3.52, "in_the_perfect_film": "O at 2.06, 2.07, 2.10, 2.13 and 2.55 Å; nearest metal Ga at 2.93 Å", "moved_from_there_Å": 0.07, "s_electrons_gained_in_r²SCAN": 0.22, "initial-state_shift_in_r²SCAN_eV": 0.11, "of_which_the_change_from_the_perfect_film_eV": -0.21, "shift_with_the_hole_eV": {"r²SCAN": -0.52, "LAK": -0.51, "HSE06": -0.54}}], "other_atoms_within_4_Å": {"columns": "the atom (and its neighbours), its distance from the defect in Å, its initial-state shift in r²SCAN, and the change in that from the perfect film, in eV", "rows": ["O 125 (InGa2) 1.89 0.01 0.34", "Zn 71 (4 O) 2.56 0.28 0.25", "Ga 31 (4 O) 2.59 0.40 0.24", "Ga 34 (4 O) 2.73 0.13 0.21", "O 153 (InGaZn) 2.99 0.08 0.23", "O 115 (In2Ga) 3.00 -0.16 -0.21", "O 161 (InGa2) 3.07 0.06 0.23", "O 104 (Ga2Zn) 3.09 0.18 0.05", "In 11 (5 O) 3.30 0.35 0.16", "In 6 (5 O) 3.31 -0.05 -0.13", "Ga 22 (5 O) 3.32 0.04 0.24", "O 142 (In2GaZn) 3.35 -0.09 -0.06", "In 8 (6 O) 3.35 0.09 0.08", "Ga 36 (5 O, was 4 O) 3.39 -0.05 -0.34", "O 110 (In2Ga) 3.40 -0.04 -0.02", "O 88 (Ga3Zn) 3.53 0.46 -0.33", "O 93 (In2GaZn) 3.58 -0.36 -0.24", "O 75 (In2GaZn) 3.69 -0.07 -0.29", "O 86 (InGaZn3) 3.83 -0.17 -0.04", "Ga 40 (5 O) 3.95 -0.05 0.20", "O 150 (InGaZn) 4.00 -0.04 -0.06"]}, "initial-state_shifts_in_r²SCAN_of_the_cell's_95_O_other_than_a_hydroxyl's": {"mean_change_from_the_perfect_film_of_the_12_within_4_Å_eV": -0.03, "greatest_eV": {"here": 0.82, "at_the_same_sites_in_the_perfect_film": 0.83}, "number_over_+0.8_eV": {"here": 1, "at_the_same_sites_in_the_perfect_film": 1}}, "rough_addition_to_the_shifts_beside_the_defect_if_it_were_alone,_with_no_background_or_free_carriers,_as_a_point_charge_in_the_film's_calculated_static_permittivity_eV": -0.23, "mean_seconds_for_one_hole_on_16_vCPUs,_with_the_last_two_starting_from_r²SCAN's_orbitals": {"the start in PBEsol": 252, "r²SCAN": 419, "LAK": 448, "HSE06": 2902}, "run_times": ["r²SCAN ground state, with core levels and field gradients, in VASP, 2 runs (168 to 169 atoms): 633 to 757 s each on 16 vCPUs (AMD EPYC, Intel Xeon).", "single points with a core hole in r²SCAN, then LAK, then HSE06, in VASP, 2 runs (169 atoms): 3,646 to 4,397 s each on 16 vCPUs (AMD EPYC, Intel Xeon).", "LAK ground state, with core levels and field gradients, in VASP (169 atoms): 826 s on 16 vCPUs (Intel Xeon).", "HSE06 ground state, with core levels and field gradients, in VASP (169 atoms): 2,895 s on 16 vCPUs (Intel Xeon)."]}